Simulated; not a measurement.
{"formula": "Ag2ZnSbS4", "space_group": "I-4", "property": "relaxed structure and formation energy", "method": {"name": "r²SCAN", "program": "dft", "known_error": "On compounds other than oxides and halides in our tests, it missed measured formation enthalpies by 0.06 eV per atom and volumes by 1.6% on average. Its competing phases and elements may have used any of our builds. Put on one zero, their energies agreed within 0.13 meV per atom in nine of ten, but about one magnetic run in fifty ended in another state."}, "notes": ["A learned potential took the relaxation's first steps, and DFT finished it. No distortion of lower symmetry was looked for, except any that an order of spins or orbitals brings, so the crystal may be unstable against one.", "The values with spin–orbit coupling rest on a further run, with no atom moved and the spins started along c. All the others leave it out.", "The hull is built from a list of measured and predicted phases of these elements, in the same method. Most of those were relaxed by a learned potential and then loosely by DFT, which in a few left the potential's cell as it was.", "In our tests the cohesive energies of 22 transition metals missed by 0.4 eV per atom on average, and a compound carries its elements' errors in proportion.", "The states at the Fermi level are averaged over about 0.1 eV.", "A label such as Ag1 counts that element's sites, in the structure's order.", "Our list of phases has no other structure of this formula, so none was compared."], "caution": "Some of these results are doubtful; see the notes after them.", "values": {"formation_energy_eV_per_atom": -0.303, "energy_above_hull_meV_per_atom": 104, "cohesive_energy_eV_per_atom": 3.0, "band_gap_eV": 0.0, "states_at_fermi_level_per_eV_per_atom": 0.3, "unenhanced_sommerfeld_coefficient_mJ_per_K2_per_mol_of_atoms": 0.71, "density_g_per_cm3": 4.66, "volume_Å3_per_atom": 23.66, "magnetic_order": "ferromagnetic", "kind_of_order_is_decided_in_this_method": false, "net_moment_μB_per_formula_unit": 0.82, "formation_energy_with_spin_orbit_eV_per_atom": -0.299, "band_gap_with_spin_orbit_eV": 0.0, "states_at_fermi_level_with_spin_orbit_per_eV_per_atom": 0.3, "dimensions_of_bonding": 3, "is_polar": false, "nearest_neighbours_Å": {"Zn–S": 2.34, "Sb–S": 2.53, "Ag–S": 2.55}, "neighbours": {"Ag1": "4 S at 2.55 Å [AgS₄ tetrahedron, angles 105 to 118°]", "Ag2": "4 S at 2.55 Å [AgS₄ tetrahedron]", "Zn": "4 S at 2.34 Å [ZnS₄ tetrahedron]", "Sb": "4 S at 2.53 Å [SbS₄ tetrahedron]", "S": "1 Zn at 2.34 Å, 1 Sb at 2.53 Å and 2 Ag at 2.55 Å"}, "lowest_mixture_of_other_formulas": [{"formula": "AgSbS2", "space_group": "C2/c", "share_of_atoms": 0.333, "formation_energy_eV_per_atom": -0.264, "structure_is_from": "the Materials Project"}, {"formula": "Ag3SbS3", "space_group": "P2_1/c", "share_of_atoms": 0.292, "formation_energy_eV_per_atom": -0.218, "structure_is_from": "the Materials Project"}, {"formula": "ZnS", "space_group": "F-43m", "share_of_atoms": 0.25, "formation_energy_eV_per_atom": -0.982, "structure_is_from": "the Materials Project"}, {"formula": "AgS2", "space_group": "Pa-3", "share_of_atoms": 0.125, "formation_energy_eV_per_atom": -0.08, "structure_is_by_analogy": true}], "energy_above_that_mixture_meV_per_atom": 104}, "structure": {"cell": {"a": 5.835, "c": 11.122}, "sites": [["Ag", "2a", 0, 0, 0], ["Ag", "2c", 0, 0.5, 0.25], ["Zn", "2b", 0, 0, 0.5], ["Sb", "2d", 0, 0.5, 0.75], ["S", "8g", 0.2333, 0.236, 0.6179]], "relaxed_in": "r²SCAN", "before_relaxation": {"source": "a calculated one from the Alexandria database", "space_group": "I-4", "cell": {"a": 5.874, "c": 11.245}, "sites": [["Ag", "2a", 0, 0, 0], ["Ag", "2c", 0, 0.5, 0.25], ["Zn", "2b", 0, 0, 0.5], ["Sb", "2d", 0, 0.5, 0.75], ["S", "8g", 0.2348, 0.2364, 0.6184]]}}, "notes_on_the_results": {"notes": ["Through its 4 S, each Ag shares corners with 4 Ag (Ag–S–Ag 105°), 4 Zn and 4 Sb. Through its 4 S, Zn shares corners with 8 Ag and 4 Sb. Through its 4 S, Sb shares corners with 8 Ag and 4 Zn.", "The formation energy is relative to fcc Ag, hcp Zn, rhombohedral Sb and orthorhombic S₈.", "The magnetic order is undecided, since no order with opposed spins was tried. DFT often gives a metal weak moments that the real one lacks, so this one's may not be real."]}, "run_times": {"relaxation_and_ground_state": ["The learned potential PET-MAD, first guess at the structure, which DFT may not use (8 atoms): 10 s on 4 vCPUs (AMD EPYC).", "r²SCAN single point, 5 runs (8 atoms): from 10 s (200 k-points, light settings) to 20 s (432 k-points) on 4 vCPUs (AMD EPYC), summing to 81 s.", "r²SCAN single point (8 atoms, 432 k-points, spin-polarised): 13 s on 16 vCPUs (AMD EPYC).", "r²SCAN relaxation, 2 runs (8 atoms, 200 k-points, 5 steps): 9 s and 16 s (spin-polarised) on 16 vCPUs (AMD EPYC).", "r²SCAN single point with band energies, 5 runs (8 atoms, 432 k-points, spin-polarised): from 16 s (bands at 12 k-points) to 44 s (bands at 580 k-points) on 16 vCPUs (AMD EPYC), summing to 2.0 min.", "r²SCAN single point with density of states (8 atoms, 5×5×5 k-mesh, 10×10×10 k-mesh for the density of states, spin-polarised): 16 s on 16 vCPUs (AMD EPYC).", "r²SCAN+SOC single point with density of states (8 atoms, 5×5×5 k-mesh, 10×10×10 k-mesh for the density of states): 39 s on 16 vCPUs (AMD EPYC).", "Together these used 63 vCPU-minutes."]}}